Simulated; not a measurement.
{"formula": "LiAcNp2N4", "space_group": "Cmcm", "property": "electric field gradients and quadrupole couplings", "method": {"name": "r²SCAN", "program": "dft", "known_error": "In our tests on 74 crystals, none a known magnet or with a U, 83 quadrupole couplings lay typically 10% from the measured ones, but small ones can be far off, and in four salts with nearly degenerate d orbitals Fe's Mössbauer splittings were mostly 1.6 to 3 times too large."}, "notes": ["The gradients are for atoms at rest. Vzz is the tensor's principal value of largest size. A coupling is the size of eQVzz/h, for the isotope's tabulated quadrupole moment Q (Stone, IAEA, INDC(NDS)-0833, 2021). A site's number counts its element's sites in the structure's order.", "Spin–orbit coupling is left out, which can move the gradients at and beside Np. In our tests it moved some heavy elements' by next to nothing, and Bi's in Bi₂Se₃ by over half.", "We haven't compared a gradient at Ac with measurement, so the known error doesn't cover it.", "The gradients are those of the magnetic state, whose order, uneven filling of the orbitals or slight distortion can give a site a gradient or an asymmetry that the structure's symmetry forbids. Where it makes a site's atoms differ, the largest is given. An NQR line leaves out the hyperfine field of that order, which would split it.", "The remaining notes are on the crystal's structure and ground state.", "A partly filled 5f shell has several states in r²SCAN, and a calculation can end in one that is up to 0.1 eV per atom above the lowest, with another gap and another ranking of the magnetic orders. In our tests, r²SCAN's volumes for metals with moments on uranium, plutonium or americium ran from 6% too small to 15% too large.", "The ground state's moments on neptunium are the spins alone, without the orbital moments that spin–orbit coupling brings. The real moments on neptunium, and their order, may be quite different, and in many such metals they vanish.", "DFT can miss strong correlation in the 5f bands of neptunium, so the real states at the Fermi level may be quite different.", "r²SCAN can give a metal moments that are too large, or that the real one lacks, and can choose the wrong order."], "caution": "Some of these results are doubtful; see the notes after them.", "structure": {"cell": {"a": 3.578, "b": 11.611, "c": 11.487}, "sites": [["Li", "4c", 0, 0.1673, 0.25], ["Ac", "4c", 0, 0.8957, 0.25], ["Np", "8f", 0, 0.3683, 0.5583], ["N", "4a", 0, 0, 0], ["N", "4c", 0, 0.5674, 0.25], ["N", "8f", 0, 0.2635, 0.1079]], "relaxed_in": "r²SCAN", "starting_structure": "a calculated one from the Alexandria database"}, "values": {"sites": {"Li": {"Vzz_1e21_V_per_m2": 0.04, "asymmetry": 0.42, "isotope": "7Li", "quadrupole_coupling_size_MHz": 0.04, "highest_NQR_line_MHz": 0.021}, "Ac": {"Vzz_1e21_V_per_m2": -10.4, "asymmetry": 0.26}, "Np": {"Vzz_1e21_V_per_m2": null}, "N1": {"Vzz_1e21_V_per_m2": 3.33, "asymmetry": 0.31, "Vzz_axis": "at 89° to its shortest bond (to Np)", "isotope": "14N", "quadrupole_coupling_size_MHz": 1.64, "highest_NQR_line_MHz": 1.36}, "N2": {"Vzz_1e21_V_per_m2": -1.7, "asymmetry": 0.27, "Vzz_axis": "along c", "isotope": "14N", "quadrupole_coupling_size_MHz": 0.842, "highest_NQR_line_MHz": 0.687}, "N3": {"Vzz_1e21_V_per_m2": -1.61, "asymmetry": 0.39, "Vzz_axis": "towards a neighbouring Li", "isotope": "14N", "quadrupole_coupling_size_MHz": 0.794, "highest_NQR_line_MHz": 0.673}}}, "ground_state": {"method": "r²SCAN", "program": "dft", "energy_above_hull_meV_per_atom": 0, "magnetic_order": "antiferromagnetic"}, "notes_on_the_results": {"notes": ["In 10²¹ V/m², Vzz comes out as +23.7 (asymmetry 0.41) at Np. That isn't given as a value, since the f shell may be partly filled, and this calculation can't be relied on for which of its orbitals are filled.", "By Löwdin's projections, N1's p orbital along the axis of Vzz holds 1.29 electrons, and the two across it 1.37 each on average; N2's p orbital along the axis of Vzz holds 1.36 electrons, and the two across it 1.38 each on average; N3's p orbital along the axis of Vzz holds 1.41 electrons, and the two across it 1.34 each on average. These counts move charge from anions to cations, so they compare only between sites with like neighbours, and to about 0.03 electron. In our tests an imbalance of under 0.2 electron followed the gradient poorly.", "At Li and Ac, a coarser mesh of k-points may change the gradient by up to a quarter, or by 0.04 × 10²¹ V/m² where it is small.", "The remaining notes are on the crystal's structure and ground state.", "The ground state's bands, in r²SCAN, touch or overlap only slightly, and that functional can close a real gap.", "Spin–orbit coupling takes the ground state's density of states at the Fermi level from 0.10 to 0.13 per eV per atom."]}, "run_times": {"this_property": ["r²SCAN single point with electric field gradients, 2 runs (32 atoms, spin-polarised): 91 s (108 k-points) and 8.1 min (224 k-points) on 16 vCPUs (Intel Xeon).", "r²SCAN single point (32 atoms, 180 k-points, spin-polarised): 2.4 min on 16 vCPUs (Intel Xeon).", "Together these used 3.2 vCPU-hours."]}}